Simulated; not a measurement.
{"formula": "YMn2O5", "space_group": "Pbam", "property": "vacancy", "of": {"defect": "Y vacancy", "charge": 0}, "method": {"name": "r²SCAN+U (U = 1.7 eV on Mn) supercell, relaxed in a fixed cell", "program": "dft", "known_error": ""}, "notes": ["It is in an antiferromagnetic supercell of 128 atoms that repeats every 9.2 Å.", "In the compound the chemical potential of Y is at most its element's, and wherever it is lower, the vacancy costs less by as much.", "Only the neutral defect was calculated, though in a crystal with a gap a charged one may cost less.", "The remaining notes are on the crystal's structure and ground state.", "In our tests on oxides, the gap in r²SCAN with a U missed measured ones by 0.5 eV on average, and was about as often too wide as too narrow.", "r²SCAN+U can choose the wrong magnetic order, or give one to a crystal that really has none."], "structure": {"cell": {"a": 7.266, "b": 8.49, "c": 5.686}, "sites": [["Y", "4g", 0.1379, 0.3288, 0], ["Mn", "4e", 0, 0, 0.2548], ["Mn", "4h", 0.0873, 0.6507, 0.5], ["O", "4f", 0, 0.5, 0.2713], ["O", "4g", 0.1624, 0.056, 0], ["O", "4h", 0.1512, 0.0675, 0.5], ["O", "8i", 0.1053, 0.794, 0.2428]], "relaxed_in": "r²SCAN+U (U = 1.7 eV on Mn)", "starting_structure": "a calculated one from the Materials Project"}, "values": {"formation_energy_with_its_atom_put_in_its_element_eV": 12.67, "element_as": "hcp Y (space group P6_3/mmc, ferromagnetic in r²SCAN, unlike the real metal; the moments lower that metal by about 40 meV per Y atom)", "change_of_net_moment_muB": 3.0}, "ground_state": {"method": "r²SCAN+U", "program": "dft", "energy_above_hull_meV_per_atom": 0, "magnetic_order": "antiferromagnetic"}, "notes_on_the_results": {"notes": ["A magnetic order or a slight distortion makes its Y atoms unlike, and this is the cheapest that was calculated.", "Relaxing moves the nearest atoms: 8 O by between 0.01 Å inwards and 0.30 Å outwards.", "The crystal's gap in r²SCAN+U is 1.77 eV, and the vacancy leaves 3.0 empty states in it, about 0.8 eV above the valence band. Further empty levels lie down to about 0.1 eV under the conduction band.", "If Y's charge in the crystal is +3, as was assumed, its vacancy leaves three holes. A U can hold them on single atoms, so relaxations were started with them on chosen atoms, and with none chosen. In the lowest, they go mainly to 2 Mn at 3.3 Å and 1 Mn at 3.8 Å from the empty site. The moment within those atoms' spheres is 2.5 to 2.6 μB, against 3.3 in the crystal. Of the three starts, two ended in that state. The start with none chosen ended with them partly on 2 Mn at 3.3 Å, 0.13 eV higher. No start put a lone hole on a single anion. Other placements may be lower.", "A learned potential (PET-OMat) gave DFT its first guesses, and found no other low minimum by pushing the atoms around this vacancy. Four further starting structures for DFT, on one of the sites, had a new bond between two of the vacancy's anions, or one anion moved into the empty site. Those gave no clearly lower form. Also relaxed: another Y, 0.15 eV higher (its largest move is O's 0.32 Å); Y from a starting structure with bonded anions, 2.27 eV higher (its largest move is O's 1.14 Å and its shortest new contact is O–O at 1.44 Å); Y from a starting structure with bonded anions, 2.35 eV higher (its largest move is O's 1.07 Å and its shortest new contact is O–O at 1.43 Å); Y from a starting structure with an anion in the empty site, 4.27 eV higher."]}, "run_times": {"this_property": ["The learned potential PET-OMat, relaxations of a supercell with a vacancy (127 atoms, 2 defect positions): 2.7 min on 16 vCPUs (AMD EPYC).", "r²SCAN+U relaxation in a fixed cell, 19 runs (4 k-points, spin-polarised): from 2.1 min (128 atoms, 5 steps) to 14 min (127 atoms, 26 steps) on 16 vCPUs, summing to 2.2 h.", "r²SCAN+U single point, 4 runs (spin-polarised): from 25 s (64 atoms, 8 k-points) to 7.3 min (127 atoms, 16 k-points) on 16 vCPUs (Intel Xeon), summing to 13 min.", "Together these used 39 vCPU-hours.", "Its runs, timed or not, include those on the perfect crystal, but not any shared ones behind its element's energy."]}}